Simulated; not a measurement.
{"formula": "Zr4CrBi2", "space_group": "I4/mcm", "property": "plasma frequency and Fermi velocity", "method": {"name": "r²SCAN", "program": "The DFT code and BoltzTraP2 26.3.1", "known_error": "In our tests on 28 metals, its plasma frequencies missed the measured ones by 13% in the median and were mostly too high, most of all in the magnets Fe and FeSn, at 1.7 and 2.6 times the measured."}, "notes": ["BoltzTraP2 interpolated the bands from 210 irreducible k-points. The sums over the Fermi surface are at 300 K, without spin–orbit coupling. The plasma frequency is Drude's, unscreened. All electrons are taken to have one mean free path λ, which isn't calculated. Correlations that make electrons heavier are left out.", "These are the figures of the magnetic order that is given, and can change much with that order.", "The remaining notes are on the crystal's structure and ground state.", "r²SCAN puts the magnetic metals Cr, Fe and Co too low in energy beside many of their compounds, so one that has been made can seem unstable, most of all where that element is among its competing phases.", "r²SCAN can give a metal moments that are too large, or that the real one lacks, and can choose the wrong order."], "caution": "Some of these results are doubtful; see the notes after them.", "values": {"plasma_frequency_eV": 1.16, "rms_fermi_velocity_1e5_m_per_s": 2.86, "resistivity_times_mean_free_path_1e-16_ohm_m2": 116, "lowest_plasma_frequency_eV": 1.02, "highest_plasma_frequency_eV": 1.39, "resistivity_times_mean_free_path_along_best_axis_1e-16_ohm_m2": 87.5, "resistivity_times_mean_free_path_along_worst_axis_1e-16_ohm_m2": 138, "spin_polarisation_of_current_percent": 96}, "structure": {"cell": {"a": 11.09, "c": 5.536}, "sites": [["Zr", "16k", 0.0809, 0.1963, 0], ["Cr", "4a", 0, 0, 0.25], ["Bi", "8h", 0.1414, 0.6414, 0]], "relaxed_in": "r²SCAN", "starting_structure": "a guess, made by putting other elements into another crystal's structure, and relaxing or resizing it with learned potentials"}, "ground_state": {"method": "r²SCAN", "program": "dft", "energy_above_hull_meV_per_atom": 7, "magnetic_order": "ferrimagnetic"}, "notes_on_the_results": {"notes": ["The plasma frequency is 1.02 eV in the ab plane and 1.39 along c, with a root mean square of 1.16.", "The resistivity times λ is 138 × 10⁻¹⁶ Ω m² in the ab plane and 87.5 along c, with a harmonic mean of 116.", "The mean plasma frequency is 1.15 eV for the spin of the positive moments and 0.16 eV for the spin of the negative moments, which add in squares. In these sums the two spins have 0.13 and 0.02 states per eV and atom, with root-mean-square velocities of 3.04 and 1.09 × 10⁵ m/s. With one relaxation time, the current's spin polarisation is 96%, in favour of the spin of the positive moments.", "In this method it has few carriers, whose number rests on a slight overlap of the bands, so these figures are only rough."]}, "run_times": {"this_property": ["r²SCAN single point with band energies, 5 runs (14 atoms, 320 k-points, spin-polarised): from 33 s (bands at 42 k-points) to 93 s (bands at 320 k-points) on 16 vCPUs (AMD EPYC), summing to 5.0 min.", "BoltzTraP2, band interpolation and Boltzmann transport, 3 runs (14 atoms, 17 bands): from 4 s (42 irreducible k-points) to 4 s (210 irreducible k-points) on 4 vCPUs (AMD EPYC), summing to 12 s.", "Together these used 81 vCPU-minutes."]}}